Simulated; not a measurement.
{"formula": "Sc4BBr3Cl2", "space_group": "C2/m", "property": "electric field gradients and quadrupole couplings", "method": {"name": "r²SCAN", "program": "dft", "known_error": "In our tests on 74 crystals, 83 quadrupole couplings of various elements lay typically 10% from the measured ones, and within 25% four times in five, though small ones can be far off."}, "notes": ["The gradients are for atoms at rest. Vzz is the tensor's principal value of largest size. A coupling is the size of eQVzz/h, for the isotope's tabulated quadrupole moment Q (Stone, IAEA, INDC(NDS)-0833, 2021). A site's number counts its element's sites in the structure's order."], "values": {"sites": {"Sc1": {"Vzz_1e21_V_per_m2": -2.7, "asymmetry": 0.28, "isotope": "45Sc", "quadrupole_coupling_size_MHz": 14.4, "highest_NQR_line_MHz": 3.05}, "Sc2": {"Vzz_1e21_V_per_m2": 3.35, "asymmetry": 0.52, "isotope": "45Sc", "quadrupole_coupling_size_MHz": 17.8, "highest_NQR_line_MHz": 3.71}, "B": {"Vzz_1e21_V_per_m2": -0.23, "asymmetry": 0.24, "isotope": "11B", "quadrupole_coupling_size_MHz": 0.223, "highest_NQR_line_MHz": 0.113}, "Br1": {"Vzz_1e21_V_per_m2": -17.0, "asymmetry": 0.49, "isotope": "79Br", "quadrupole_coupling_size_MHz": 127, "highest_NQR_line_MHz": 66.0}, "Br2": {"Vzz_1e21_V_per_m2": 7.14, "asymmetry": 0.24, "isotope": "79Br", "quadrupole_coupling_size_MHz": 53.3, "highest_NQR_line_MHz": 26.9}, "Cl": {"Vzz_1e21_V_per_m2": -0.86, "asymmetry": 0.4, "Vzz_axis": "at 79° to its shortest bond (to Sc)", "isotope": "35Cl", "quadrupole_coupling_size_MHz": 1.7, "highest_NQR_line_MHz": 0.87}}}, "structure": {"cell": {"a": 16.735, "b": 3.644, "c": 7.622, "beta": 102.42}, "sites": [["Sc", "4i", 0.14, 0, 0.074], ["Sc", "4i", 0.5007, 0, 0.2045], ["B", "2a", 0, 0, 0], ["Br", "2c", 0, 0, 0.5], ["Br", "4i", 0.3282, 0, 0.1721], ["Cl", "4i", 0.3401, 0, 0.6831]], "relaxed_in": "r²SCAN", "starting_structure": "a calculated one from the Open Quantum Materials Database"}, "ground_state": {"method": "r²SCAN", "program": "dft", "energy_above_hull_meV_per_atom": 0, "magnetic_order": "none"}, "notes_on_the_results": {"notes": ["By Löwdin's projections, Cl's p orbital along the axis of Vzz holds 1.83 electrons, and the two across it 1.81 each on average. These counts move charge from anions to cations, so they compare only between sites with like neighbours, and to about 0.03 electron. In our tests an imbalance of under 0.2 electron followed the gradient poorly.", "At Sc1, Sc2, B, Br1 and Br2, a coarser mesh of k-points may change the gradient by up to a quarter, or by 0.04 × 10²¹ V/m² where it is small."]}, "run_times": {"this_property": ["r²SCAN single point with electric field gradients, 2 runs (10 atoms): 30 s (2,000 k-points) and 30 s (972 k-points) on 16 vCPUs.", "r²SCAN single point (10 atoms, 450 k-points): 9 s on 16 vCPUs (AMD EPYC).", "Together these used 18 vCPU-minutes."]}}